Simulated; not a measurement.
{"fragment": "Cl", "formula": "Cl", "covered_by": "Cl*, 6 in the cell, or 6.6 a nm²", "face": "CoAl(110)", "about": "Part of a network of reactions for the thermal atomic layer deposition of CoAl on itself. The slab was cut from the crystal at rev-vdW-DF2's lattice (a = 2.839 Å), and is 6.2 Å thick, with its lowest 50% of atoms held and Al and Co outermost. It's the face that NiAl and RhAl have lowest in rev-vdW-DF2, and its surface energy is 5% above that of CoAl's own lowest, (210), at the middle of the film's range of chemical potentials. In rev-vdW-DF2's tests of this slab with Cl, CO and an adatom, a finer k-mesh than the energies' moved an energy of adsorption by up to 0.02 eV (0.8%), a wider cell (where the site was the same) by 0.006 eV (0.3%), and more held layers by 0.04 eV (1.9%), where the percentages are of those energies' mean size. The clean slab has no moment in rev-vdW-DF2, but r²SCAN+rVV10 has a magnetic state that is 41 meV an atom lower, which isn't used.", "method": "Plane-wave PAW DFT in our DFT code. rev-vdW-DF2 made the structures and vibrations, from starts that learned potentials proposed, and r²SCAN+rVV10, optB88-vdW and RPBE are single points on those structures. optB88-vdW is close kin to rev-vdW-DF2, so their agreement shows little. RPBE has no dispersion, so it binds large fragments too weakly, to the slab and to each other. A star marks what is adsorbed. Energies are electronic, with no zero-point energy unless they say so. PET-MAD ran with D3 dispersion. The slab is Al32Co32, with its lowest 32 atoms held, in a cell of 0.91 nm² by 22.5 Å, with a dipole correction. Its k-mesh is 2×2 shifted for structures and 3×3 shifted for energies, which are extrapolated from a Gaussian smearing of 0.2 eV. Each energy had a search for lower electronic states. rev-vdW-DF2's also tested for a magnet, and the other methods have spin only where it found one. In a bond or a structure the slab's atoms are marked (s) and the layer's (l), and z is from the slab's highest atom under the layer alone. Atoms count as bonded within 1.22 times the sum of their covalent radii plus 0.1 Å, and hollows of different stacking aren't told apart. Wavenumbers are with the slab held still, so by the reduced mass the stretch of a bond to one of its atoms is too low, by up to about half where that atom is much the lighter. The layer is held still too, so the stretch of a heavy atom's bond to one of its light atoms can be several times too low. The layer's copies are spectators, and whatever the equation names is added to them. Every structure has that same count, which stay whole on the slab but are arranged anew, and its energy is taken against the layer alone, as its own search arranged it, which needn't be the lowest way. What is added can squeeze the spectators into the rest of a small cell, which can cost more than on a wide face at this coverage. Only a metal atom that is added, bare or in a complex, may bond to spectators, and not if one of its ligands is their like. Any other bond to one counts as another species, and so as another step. Whether such a layer would form, or last at a process's temperature, isn't tested here.", "the_layer_alone_in_rev-vdW-DF2": {"copies_by_their_bonds": {"Cl to 2 Al and 1 Co": 2, "Cl to 1 Al and 2 Co": 2, "Cl to 1 Al and 1 Co": 2}}, "known_errors": ["Against 9 binding energies of H, O and small molecules on Ru, Rh and Ir, derived from measurements, the mean absolute error was 0.33 eV (29% of the mean size) in rev-vdW-DF2, 0.49 (43%) in r²SCAN+rVV10, 0.33 (29%) in optB88-vdW and 0.29 (25%) in RPBE. In rev-vdW-DF2, all of them were too strong. RPBE's error is mostly that of NH₃ and two alkanes, which it binds too weakly or not at all. In rev-vdW-DF2, 7 differences between them of over 0.2 eV (0.61 on average) were 25% off, and 100% had the right sign. So rev-vdW-DF2 missed our pass mark (0.2 eV and 25%, with differences under 50% off and 85% right in sign). Trends between faces are barely tested. No measured case had a halogen, a precursor or a large ligand, or was on Mo or a compound.", "That check is of clean faces. Among spectators only two values were checked, water's binding among O on Ru and CO's barrier to burning among O on Rh (with 0.44 of a layer, against the measured 0.5), and the mean absolute error was 0.18 eV (20% of the mean size) in rev-vdW-DF2, 0.33 (37%) in r²SCAN+rVV10, 0.18 (21%) in optB88-vdW and 0.27 (30%) in RPBE. These are too few for a pass.", "A lower arrangement may exist. A fragment that is no step's reactant has seldom had such a start.", "Of 161 random states and tops on covered faces, a search twice as long from another seed found one lower by over 0.1 eV for 29 (18%), by 1.12 eV at most, and only a higher one for 25. It found one for 1 of the 2 that had none.", "In 14 random cases with no spin in the narrower cells, VASP's r²SCAN+rVV10 gave the saddles' heights over their two ends within 0.008 eV of this program's on average (1.0% of their mean size), and 0.04 eV at worst."], "search": "The learned potential PET-MAD relaxed 72 starts, and then 32 changes to the lowest. Another learned potential relaxed the lowest again. DFT relaxed 5 of the proposed structures.", "reaction": "Cl(g) → Cl*", "its_energy_eV": {"covered": {"rev-vdW-DF2": -2.92, "r²SCAN+rVV10": -2.9, "optB88-vdW": -2.9, "RPBE": -2.22, "range": "0.70 eV, 26% of their mean size (0.02 eV without RPBE)", "signs": "agree"}, "clean": {"rev-vdW-DF2": -3.82, "r²SCAN+rVV10": -3.99, "optB88-vdW": -3.75, "RPBE": -3.24}}, "rise_from_the_clean_face_eV": {"rev-vdW-DF2": 0.9, "r²SCAN+rVV10": 1.09, "optB88-vdW": 0.85, "RPBE": 1.02, "range": "0.24 eV, 25% of their mean size (0.24 eV without RPBE)", "signs": "agree"}, "in_rev-vdW-DF2": {"bonded": "Cl to 1 Al and 2 Co", "bonded_on_the_clean_face": "Cl to 1 Al and 2 Co", "bonds_to_the_slab_Å": {"Cl1–Co(s)": [2.34, 2.34], "Cl1–Al(s)": [2.5]}, "bader_charge_e": -0.61, "work_function_eV": {"the_layer_alone": 5.31, "with_it": 5.37}, "wavenumbers_cm-1": "106 140 232", "to_the_nearest_spectators_Å": ["Cl1–Cl(l) 3.30", "Cl1–Cl(l) 3.52", "Cl1–Cl(l) 4.19"], "structure_Å": "Cl1 0.00 0.00 1.67; Al(s) 1.46 -1.06 -0.06; Co(s) -1.05 -0.92 -0.21; Co(s) 0.55 1.24 -0.24; Cl(l) 1.45 -2.96 1.81; Cl(l) -2.01 2.89 1.79; Cl(l) 1.36 3.96 1.85"}, "run_times": ["a search for a fragment's layers with the learned potential PET-MAD (80 atoms): 1,915 s on 16 vCPUs (AMD EPYC).", "anneals by molecular dynamics, and relaxations with a learned potential, and not DFT, 2 runs (70 to 71 atoms): 99 to 101 s each on one shared H100.", "relaxations with a learned potential, and not DFT, 3 runs (70 to 71 atoms): 1 to 2 s each on one shared H100.", "rev-vdW-DF2 relaxation of a slab in our DFT code, 14 runs (70 to 71 atoms): 36 to 106 s each on 16 vCPUs (AMD EPYC, Intel Xeon).", "rev-vdW-DF2 single point on a slab in our DFT code, with a search for lower electronic states, 4 runs (70 to 71 atoms): 55 to 983 s each on 16 vCPUs (AMD EPYC, Intel Xeon).", "a search for a fragment's poses with the learned potential PET-MAD (65 atoms): 54 s on 16 vCPUs (AMD EPYC).", "a search for a fragment's poses among spectators with the learned potential PET-MAD (71 atoms): 179 s on 16 vCPUs (AMD EPYC).", "r²SCAN+rVV10 single point on a slab in our DFT code, with a search for lower electronic states, 2 runs (70 to 71 atoms): 97 to 139 s each on 16 vCPUs (AMD EPYC).", "optB88-vdW single point on a slab in our DFT code, with a search for lower electronic states, 2 runs (70 to 71 atoms): 33 to 42 s each on 16 vCPUs (AMD EPYC).", "RPBE single point on a slab in our DFT code, with a search for lower electronic states, 2 runs (70 to 71 atoms): 32 to 35 s each on 16 vCPUs (AMD EPYC).", "rev-vdW-DF2 force constants of an adsorbate by finite differences in our DFT code (71 atoms): 89 s on 16 vCPUs (AMD EPYC)."]}